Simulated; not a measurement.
{"formula": "Ca5Pt3", "space_group": "P6_3/mcm", "property": "relaxed structure and formation energy", "method": {"name": "r²SCAN", "program": "our DFT code", "known_error": "On alloys and other crystals with few anions or none in our tests, it missed measured formation enthalpies by 0.05 eV per atom and volumes by 1.5% on average. Its competing phases and elements may have used any of our builds. Put on one zero, their energies agreed within 0.13 meV per atom in nine of ten, but about one magnetic run in fifty ended in another state."}, "notes": ["A learned potential took the relaxation's first steps, and DFT finished it. No distortion of lower symmetry was looked for, except any that an order of spins or orbitals brings, so the crystal may be unstable against one.", "The values with spin–orbit coupling rest on a further run, with no atom moved. All the others leave it out. In our tests on six compounds, our DFT code and VASP differed by 0.01 eV per atom on average in the coupling's effect on the formation energy.", "The hull is built from a list of measured and predicted phases of these elements, in the same method. Most of those were relaxed by a learned potential and then loosely by DFT, which in a few left the potential's cell as it was.", "In our tests the cohesive energies of 22 transition metals missed by 0.4 eV per atom on average, and a compound carries its elements' errors in proportion.", "The states at the Fermi level are averaged over about 0.1 eV.", "A label such as Ca1 counts that element's sites, in the structure's order.", "The formation energy is relative to fcc Ca and fcc Pt."], "structure": {"cell": {"a": 8.473, "c": 6.415}, "sites": [["Ca", "4d", "1/3", "2/3", 0], ["Ca", "6g", 0.263, 0, 0.25], ["Pt", "6g", 0.6101, 0, 0.25]], "relaxed_in": "r²SCAN", "before_relaxation": {"source": "a calculated one from the Alexandria database", "space_group": "P6_3/mcm", "cell": {"a": 8.534, "c": 6.419}, "sites": [["Ca", "4d", "1/3", "2/3", 0], ["Ca", "6g", 0.2625, 0, 0.25], ["Pt", "6g", 0.6103, 0, 0.25]]}}, "values": {"formation_energy_eV_per_atom": -0.855, "energy_above_hull_meV_per_atom": 21, "cohesive_energy_eV_per_atom": 4.29, "band_gap_eV": 0.0, "states_at_fermi_level_per_eV_per_atom": 0.27, "unenhanced_sommerfeld_coefficient_mJ_per_K2_per_mol_of_atoms": 0.65, "density_g_per_cm3": 6.54, "volume_Å3_per_atom": 24.93, "magnetic_order": "none", "formation_energy_with_spin_orbit_eV_per_atom": -0.809, "band_gap_with_spin_orbit_eV": 0.0, "states_at_fermi_level_with_spin_orbit_per_eV_per_atom": 0.29, "dimensions_of_bonding": 3, "is_polar": false, "nearest_neighbours_Å": {"Ca–Pt": 2.92}, "neighbours": {"Ca1": "6 Pt at 3.07 Å and 8 Ca (2 at 3.21 and 6 at 3.55 Å)", "Ca2": "5 Pt (2 at 2.92, 1 at 2.94 and 2 at 3.38 Å) and 4 Ca at 3.55 Å", "Pt": "9 Ca at 2.92 to 3.38 Å"}, "shortest_distances_of_other_pairs_Å": {"Pt–Pt": 3.71}, "lowest_mixture_of_other_formulas": [{"formula": "Ca3Pt2", "space_group": "R-3", "share_of_atoms": 0.75, "formation_energy_eV_per_atom": -0.911, "structure_is_from": "the Materials Project"}, {"formula": "Ca7Pt3", "space_group": "Pnma", "share_of_atoms": 0.25, "formation_energy_eV_per_atom": -0.769, "structure_is_by_analogy": true}], "energy_above_that_mixture_meV_per_atom": 21}, "notes_on_the_results": {"notes": ["Another structure of this formula, one built by analogy with a form of Ca₅Zn₃, in space group I4/mcm, lies 14 meV per atom below the crystal. That structure has a formation energy of −0.869 eV per atom and 25.2 Å³ per atom, and is listed with 16 atoms in its primitive cell. On its own mesh of k-points, that structure's gap is zero in r²SCAN.", "The relaxed crystal is itself among the listed phases, one built by analogy with a form of Yb₅Pt₃.", "No lower state came from starting with parallel spins.", "Its electrons could fill whole bands, but these overlap the next by at least 0.74 eV."]}, "run_times": {"relaxation_and_ground_state": ["The learned potential PET-MAD, first guess at the structure, which DFT may not use (16 atoms): 13 s on 4 vCPUs (AMD EPYC).", "Our DFT code, r²SCAN single point, 3 runs (16 atoms): from 28 s (150 k-points, light settings) to 44 s (288 k-points) on 4 vCPUs (Intel Xeon), summing to 1.8 min.", "Our DFT code, r²SCAN single point, 2 runs (16 atoms, 150 k-points, spin-polarised, light settings): 14 to 15 s each on 16 vCPUs (Intel Xeon).", "Our DFT code, r²SCAN relaxation (16 atoms, 150 k-points, 4 steps): 15 s on 16 vCPUs (Intel Xeon).", "Our DFT code, r²SCAN single point with band energies, 4 runs (16 atoms, 150 k-points): from 11 s (bands at 36 k-points) to 29 s (bands at 173 k-points) on 16 vCPUs (Intel Xeon), summing to 86 s.", "Our DFT code, r²SCAN single point with density of states (16 atoms, 80 k-points, 640-point k-mesh for the density of states): 14 s on 16 vCPUs (Intel Xeon).", "Our DFT code, r²SCAN+SOC single point with density of states (16 atoms, 80 k-points, 640-point k-mesh for the density of states): 73 s on 16 vCPUs (Intel Xeon).", "Together these used 66 vCPU-minutes."]}}